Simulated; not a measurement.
{"formula": "Eu2Sn2O7", "space_group": "Fd-3m", "property": "relaxed structure and formation energy", "method": {"name": "r²SCAN", "program": "dft", "known_error": "On oxides and halides in our tests, it missed measured formation enthalpies by 0.07 eV per atom and volumes by 1% on average. Its competing phases and elements may have used any of our builds. Put on one zero, their energies agreed within 0.13 meV per atom in nine of ten, but about one magnetic run in fifty ended in another state."}, "notes": ["A learned potential took the relaxation's first steps, and DFT finished it. No distortion of lower symmetry was looked for, except any that an order of spins or orbitals brings, so the crystal may be unstable against one.", "The values with spin–orbit coupling rest on a further run, with no atom moved and the spins started along c. All the others leave it out.", "The hull is built from a list of measured and predicted phases of these elements, in the same method. Most of those were relaxed by a learned potential and then loosely by DFT, which in a few left the potential's cell as it was.", "A label such as O1 counts that element's sites, in the structure's order.", "Our list of phases has no other structure of this formula, so none was compared.", "r²SCAN puts Eu's filled 4f levels too high, which narrows the gap of a compound of divalent Eu or closes it, and its volume can be 5% too small. It also binds trivalent Eu too weakly, by about 0.6 eV for each Eu atom beyond its usual error, in our test against measurement.", "Beside the open 4f shell of trivalent Ce, Eu or Yb, the gap in r²SCAN usually opens at the 4f levels, and was 4 to 8 times too narrow in our tests on five oxides.", "r²SCAN can choose the wrong magnetic order, or give one to a crystal that really has none."], "caution": "Some of these results are doubtful; see the notes after them.", "structure": {"origin_choice": 2, "cell": {"a": 10.507}, "sites": [["Eu", "16c", 0, 0, 0], ["Sn", "16d", 0.5, 0.5, 0.5], ["O", "8a", 0.125, 0.125, 0.125], ["O", "48f", 0.4153, 0.125, 0.125]], "relaxed_in": "r²SCAN", "before_relaxation": {"source": "a calculated one from the Materials Project", "space_group": "Fd-3m", "origin_choice": 2, "cell": {"a": 10.531}, "sites": [["Eu", "16c", 0, 0, 0], ["Sn", "16d", 0.5, 0.5, 0.5], ["O", "8a", 0.125, 0.125, 0.125], ["O", "48f", 0.4157, 0.125, 0.125]]}}, "values": {"formation_energy_eV_per_atom": -2.553, "energy_above_hull_meV_per_atom": 0, "cohesive_energy_eV_per_atom": 5.35, "band_gap_eV": 0.45, "gap_is_direct": true, "least_direct_gap_eV": 0.45, "density_g_per_cm3": 7.48, "volume_Å3_per_atom": 13.18, "magnetic_order": "ferromagnetic", "kind_of_order_is_decided_in_this_method": true, "net_moment_μB_per_formula_unit": 12.0, "formation_energy_with_spin_orbit_eV_per_atom": -2.56, "band_gap_with_spin_orbit_eV": 0.41, "dimensions_of_bonding": 3, "is_polar": false, "nearest_neighbours_Å": {"Sn–O": 2.06, "Eu–O": 2.27}, "neighbours": {"Eu": "8 O (2 at 2.27 and 6 at 2.54 Å)", "Sn": "6 O at 2.06 Å [SnO₆ octahedron, angles 82 to 98°]", "O1": "4 Eu at 2.27 Å", "O2": "2 Sn at 2.06 Å (129° apart) and 2 Eu at 2.54 Å"}, "shortest_distances_of_other_pairs_Å": {"Eu–Eu": 3.71, "Eu–Sn": 3.71, "Sn–Sn": 3.71}, "lowest_mixture_of_other_formulas": [{"formula": "SnO2", "space_group": "P4_2/mnm", "share_of_atoms": 0.545, "formation_energy_eV_per_atom": -1.869, "structure_is_from": "the Materials Project"}, {"formula": "Eu2O3", "space_group": "Ia-3", "share_of_atoms": 0.455, "formation_energy_eV_per_atom": -3.137}], "energy_above_that_mixture_meV_per_atom": -107}, "measured": ["The measured enthalpy of formation is −2.722 eV per atom, by drop calorimetry, taken here to be of the form with space group Fd-3m (assessed by Khoroshilov et al., 2022).", "A measured enthalpy of formation is usually for about 298 K, and from the elements in their standard states. It includes zero-point motion and the heat that the compound and its elements take up from 0 K, which a calculated formation energy leaves out.", "Measured: formation enthalpy -2.722 eV/atom (drop solution calorimetry with the oxides' enthalpies).", "Measured: formation enthalpy -2889 kJ/mol, or -2.722 eV/atom (drop solution calorimetry with the oxides' enthalpies).", "Measured: formation enthalpy -2889 kJ/mol (drop solution calorimetry with the oxides' enthalpies)."], "notes_on_the_results": {"notes": ["Through its 8 O, Eu shares edges with 6 Eu and 6 Sn. Through its 6 O, Sn shares edges with 6 Eu, and corners with 6 Sn (Sn–O–Sn 129°).", "The formation energy is relative to distorted bcc Eu (antiferromagnetic in r²SCAN), grey Sn and O₂ molecules.", "The relaxed crystal is itself among the listed phases, one from the Materials Project, and the Materials Project or the COD lists a sample in its space group.", "Its Eu has a moment of about 6 μB, which marks it as trivalent, or nearly so. The real trivalent ion has no moment in its ground state, since its orbital moment, which is left out here, cancels its spin. r²SCAN also puts its one empty majority-spin 4f level at or just above the Fermi level, which closes any real gap or makes it far too narrow.", "The band gap is direct, at Γ. Both edges of the gap belong to the majority spin."]}, "run_times": {"relaxation_and_ground_state": ["r²SCAN single point, 6 runs (22 atoms, spin-polarised): from 11 s (3×3×3 k-mesh) to 27 s (4×4×4 k-mesh, light settings) on 4 vCPUs (AMD EPYC), summing to 2.0 min.", "r²SCAN single point, 5 runs (44 atoms, spin-polarised): from 17 s (32 k-points, light settings) to 42 s (64 k-points) on 16 vCPUs (AMD EPYC), summing to 2.0 min.", "r²SCAN relaxation (22 atoms, 4×4×4 k-mesh, spin-polarised, 5 steps): 11 s on 16 vCPUs (AMD EPYC).", "r²SCAN single point with band energies (22 atoms, 128 k-points, bands at 32 k-points, spin-polarised): 20 s on 16 vCPUs (AMD EPYC).", "r²SCAN single point with band energies, 2 runs (22 atoms, spin-polarised): 18 s (4×4×4 k-mesh, bands at 6 k-points) and 27 s (128 k-points, bands at 2 k-points) on 4 vCPUs (AMD EPYC).", "r²SCAN+SOC single point with band energies (22 atoms, 4×4×4 k-mesh, bands at 6 k-points): 3.8 min on 16 vCPUs (AMD EPYC).", "Together these used 1.9 vCPU-hours."]}}